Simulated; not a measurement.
{"formula": "Nb5Cu4Si4", "space_group": "I4/m", "property": "electric field gradients and quadrupole couplings", "method": {"name": "r²SCAN", "program": "dft", "known_error": "In our tests on 74 crystals, 83 quadrupole couplings of various elements lay typically 10% from the measured ones, and within 25% four times in five, though small ones can be far off."}, "notes": ["The gradients are for atoms at rest. Vzz is the tensor's principal value of largest size. A coupling is the size of eQVzz/h, for the isotope's tabulated quadrupole moment Q (Stone, IAEA, INDC(NDS)-0833, 2021). A site's number counts its element's sites in the structure's order."], "caution": "Some of these results are doubtful; see the notes after them.", "values": {"sites": {"Nb1": {"Vzz_1e21_V_per_m2": 1.75, "asymmetry": 0.0, "isotope": "93Nb", "quadrupole_coupling_size_MHz": 13.5, "highest_NQR_line_MHz": 2.25}, "Nb2": {"Vzz_1e21_V_per_m2": -4.02, "asymmetry": 0.3, "isotope": "93Nb", "quadrupole_coupling_size_MHz": 31.1, "highest_NQR_line_MHz": 5.15}, "Cu": {"Vzz_1e21_V_per_m2": -1.23, "asymmetry": 0.02, "Vzz_axis": "at right angles to c", "isotope": "63Cu", "quadrupole_coupling_size_MHz": 6.53, "highest_NQR_line_MHz": 3.27}, "Si": {"Vzz_1e21_V_per_m2": 0.63, "asymmetry": 0.81}}}, "structure": {"cell": {"a": 10.178, "c": 3.592}, "sites": [["Nb", "2a", 0, 0, 0], ["Nb", "8h", 0.3042, 0.3703, 0], ["Cu", "8h", 0.1035, 0.581, 0], ["Si", "8h", 0.0586, 0.2536, 0]], "relaxed_in": "r²SCAN", "starting_structure": "a measured one from the Crystallography Open Database"}, "ground_state": {"method": "r²SCAN", "program": "dft", "energy_above_hull_meV_per_atom": 0, "magnetic_order": "none"}, "notes_on_the_results": {"notes": ["Among the atoms of Cu, Vzz lies along 2 different directions.", "By Löwdin's projections, Cu's d orbitals hold 9.69 electrons, and dxy + dx²−y² − (dxz + dyz)/2 − dz² is −0.03, with z along the axis of Vzz. These counts move charge from anions to cations, so they compare only between sites with like neighbours, and to about 0.03 electron. A positive imbalance makes Vzz more positive, but uneven p orbitals, which aren't counted, often outweigh it.", "At Nb1, Nb2 and Si, a coarser mesh of k-points may change the gradient by up to a quarter, or by 0.04 × 10²¹ V/m² where it is small.", "Where the asymmetry is near 1, Vzz's sign and axis say little."]}, "run_times": {"this_property": ["r²SCAN single point with electric field gradients, 2 runs (13 atoms): 10 s (1,029 k-points) and 10 s (648 k-points) on 16 vCPUs (AMD EPYC).", "r²SCAN single point (13 atoms, 648 k-points): 13 s on 16 vCPUs (AMD EPYC).", "Together these used 8.8 vCPU-minutes."]}}